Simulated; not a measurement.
{"formula": "Ba2NbVS6", "space_group": "C2/m", "property": "band gap and magnetic moments under pressure", "method": {"name": "r²SCAN, from cells of slightly less and more volume with the shape and atoms relaxed, at 0 K", "program": "dft", "known_error": "In our tests of r²SCAN on nine mostly stiff crystals without moments, the gap's dE/d ln V was on average 1.0 eV from the measured one and its dE/dP 7 meV per GPa, though a soft crystal's error per GPa can be many times that, and those tests say nothing of a magnet's slopes."}, "notes": ["The remaining notes are on the crystal's structure and ground state.", "r²SCAN can choose the wrong magnetic order, or give one to a crystal that really has none."], "caution": "Some of these results are doubtful; see the notes after them.", "structure": {"cell": {"a": 11.894, "b": 6.805, "c": 12.294, "beta": 111.9}, "sites": [["Ba", "4i", 0.1283, 0, 0.3685], ["Ba", "4i", 0.288, 0, 0.8771], ["Nb", "2a", 0, 0, 0], ["Nb", "2d", 0, 0.5, 0.5], ["V", "4i", 0.4249, 0, 0.2465], ["S", "4i", 0.2189, 0, 0.1025], ["S", "4i", 0.3662, 0, 0.6102], ["S", "8j", 0.0188, 0.2523, 0.8661], ["S", "8j", 0.1231, 0.2524, 0.6402]], "relaxed_in": "r²SCAN", "starting_structure": "a calculated one from the Alexandria database"}, "values": {"gap_slope_with_pressure_meV_per_GPa": -46.0, "gap_slope_with_log_volume_eV": 2.65, "least_direct_gap_slope_with_log_volume_eV": 2.23, "log_moment_slope_with_log_volume": 0.76, "hydrostatic_bulk_modulus_GPa": 57.7}, "ground_state": {"method": "r²SCAN", "program": "dft", "energy_above_hull_meV_per_atom": 34, "band_gap_eV": 0.1, "magnetic_order": "antiferromagnetic"}, "notes_on_the_results": {"notes": ["With 1% less and more volume (steps of 0.01 in ln V), and the shape and atoms relaxed, in the same magnetic order, the pressure changes by +0.59 and −0.56 GPa, which is a bulk modulus of 57.7 GPa. Each 1% of volume changes a by 0.37%, b by 0.34% and c by 0.40%, and the angles too.", "The r²SCAN gap changes by −26 meV when squeezed and by +27 meV when stretched, so dE/d ln V is 2.65 eV and dE/dP is −46.0 meV per GPa.", "The least direct gap changes by −22 meV when squeezed and by +22 meV when stretched, so its dE/d ln V is 2.23 eV and its dE/dP is −38.7 meV per GPa.", "The integral of the spin density's size, which is 0.21 μB per atom, changes by −0.77% when squeezed and by +0.75% when stretched, so d ln m/d ln V is 0.76.", "Its elastic constants didn't settle whether the structure is mechanically stable, and these results are for it with its symmetry kept.", "The remaining notes are on the crystal's structure and ground state.", "The crystal's relaxation began in space group R-3m with 20 atoms in the primitive cell, and didn't keep that symmetry.", "Calculated moments can open a gap as narrow as this crystal's in one that is really a metal, as r²SCAN's do in TaSe₂, though a real gap may also be wider."]}, "run_times": {"this_property": ["r²SCAN relaxation in a fixed cell, 7 runs (40 atoms, 48 k-points, spin-polarised): from 82 s (1 step) to 5.3 min (6 steps) on 16 vCPUs (Intel Xeon), summing to 24 min.", "r²SCAN single point with band energies, 3 runs (40 atoms, 48 k-points, spin-polarised): from 96 s (bands at 42 k-points) to 2.9 min (bands at 91 k-points) on 16 vCPUs (Intel Xeon), summing to 6.2 min.", "Together these used 7.9 vCPU-hours."]}}